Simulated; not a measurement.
{"what": "The passage of one Ti atom through monolayer 1H-MoS₂ with a 21.8° tilt boundary of pentagons and heptagons, with S–S bonds.", "series": ["Metals through monolayer 1H-MoS₂ with a 21.8° tilt boundary of pentagons and heptagons, with S–S bonds (the metal changes)", "Ti through openings in monolayer 1H-MoS₂ (the opening changes)"], "method": "Plane-wave PAW DFT in our DFT code, with a smooth cutoff about 450 eV, Gaussian smearing of 0.01 eV, a dipole correction and a search for lower electronic states at each minimum and top. Structures, and every value that names no other method, are from r²SCAN+rVV10 on Γ alone, at its own lattice constant. The values of HSE06+rVV10, rev-vdW-DF2, RPBE are single points at those structures, and not their own minima or saddles. HSE06's rVV10 has our DFT code's own fitted damping. RPBE has no dispersion. Each value under energies includes the change that r²SCAN+rVV10 gave on a Γ-centred 3×3 k-mesh. The periodic cell is neutral, with one guest, and the sheet free-standing, with no substrate, metal film or field. Energies are static, with no zero-point or thermal terms, and with collinear spin and no spin–orbit coupling.", "search": "The learned potential PET-MAD-S 1.6 proposed the structures: it dropped the atom on up to ten spots of each face (or of one, where they're alike) and put it at 16 random places in the sheet, all within 2.6 Å of the defect's middle. The minima and tops given here were then relaxed in r²SCAN+rVV10, with every atom free and the cell fixed, the tops by a climbing elastic band. The atom was also dropped into the widest channel in r²SCAN+rVV10 itself. The path is the lowest over all those hops, which may be joined through copies by symmetry. Hops that looked far lower than the highest weren't climbed. No path was tried on which the atom stays behind in place of one of the sheet's, so a lower route may exist. The landings and the path were chosen on the coarser k-mesh. In choosing the deepest minimum, one more within 0.15 eV of the lowest was also compared on the finer one.", "lab_check": "The barriers are unchecked, as we found no measured one for a metal's passage through a known opening. Against related measurements, mostly on supported sheets or bulk crystals, r²SCAN+rVV10 missed two of our marks. Taking a top under the free atom's energy plus 0.3 eV as passable, it gave 4 of 5 reported outcomes (3 of them inferred with DFT's help), but not the only one that was blocked, Au at bilayer silica. For K on graphene it gave a binding 46% (0.46 eV) stronger, and a height just over 7% lower, than those on graphite, against marks of 25% and 7%. It met our marks on 6 bond lengths in graphene's holes (1.2% off on average; 4 are EXAFS fits of N-doped carbon powders) and on adatoms' sites and magnetism (5 of 6 right, but not Co's site).", "known_errors": "The search can miss a lower path or minimum. A second one, with other random starts and twice the effort, moved 5 of 58 random cases' barriers by over 0.1 eV: one down by 0.4 eV (53%), and four up by 8 to 14%. Another learned potential led DFT to a barrier over 0.1 eV lower in 2 of 27 (by 4 to 5%), and to such a deeper minimum in 1 of 28 (by 7% of its binding). Cells about twice as large moved 10 barriers by 0.05 eV on average (1.5% of their mean, but 45% of the smallest), and their binding energies by up to 7%, though the cases that depend most on the k-mesh weren't among them. In 4 cases VASP, on the same structures, differed by up to 0.02 eV in the barrier (at most 8%) and up to 0.13 eV in the binding energy (29% of that one).", "definitions": "A minimum counts if the guest has pulled none of the sheet's atoms from its place and lies within 3.4 Å of the defect's axis, or else only where no other was found. A landing is the lowest such one that an atom dropped from that side relaxed into, which can lie within the sheet, or at which the proposed paths stopped at over 2.1 Å from the middle on that side, if the way from there has the same top. A barrier is the path's top over that landing, so it leaves out the energy to get away again afterwards. The binding energy is the free atom's and the empty sheet's, less that of the deepest minimum that counts, which needn't lie on the path. A height is over the sheet's middle plane, as that lies about the atom. The solid metal is hcp Ti.", "empty_sheet": {"cell": "Mo40S80", "unstrained_lattice_constant_A": 3.172, "faces_are_alike": true, "widest_straight_channel_radius_to_the_nuclei_A": 2.02, "cell_moment_muB": {"r²SCAN+rVV10": 0.0, "HSE06+rVV10": 0.0, "rev-vdW-DF2": 0.0, "RPBE": 0.0}, "highest_filled_and_lowest_empty_level_from_the_upper_vacuum_eV": {"r²SCAN+rVV10": [-5.43, -5.31], "HSE06+rVV10": [-5.77, -5.17]}, "about": "The cell holds two opposed boundaries, 10.5 Å apart, and its sides were relaxed before the guest came. The second has the other element's like bonds, and the levels can be its."}, "free_atom_moment_muB": {"r²SCAN+rVV10": 4.0, "HSE06+rVV10": 2.0, "rev-vdW-DF2": 3.47, "RPBE": 3.67}, "outcome": "From above the atom relaxes as far as it does from below, so no barrier was found on the way in. What holds it back is the depth of its minimum. Another drop stopped further out, at a height of 1.7 Å and 1.7 eV higher in r²SCAN+rVV10, and the hop in from there wasn't climbed. In r²SCAN+rVV10 the opening holds the atom 4.6 eV more tightly than the perfect sheet does, so getting away costs more than passing.", "energies": {"barrier_from_above_eV": {"r²SCAN+rVV10": 0.0}, "binding_energy_eV": {"r²SCAN+rVV10": 7.0, "HSE06+rVV10": 7.1, "rev-vdW-DF2": 7.43, "RPBE": 6.41}, "deepest_minimum_over_the_solid_metal_eV": {"r²SCAN+rVV10": -2.13}, "deepest_minimum_over_an_adatom_on_the_perfect_sheet_eV": {"r²SCAN+rVV10": -4.56, "HSE06+rVV10": -4.88, "rev-vdW-DF2": -4.71, "RPBE": -4.33}}, "agreement": {"binding_energy": "The 4 functionals span 1.02 eV (15% of r²SCAN+rVV10's value), and agree on the sign."}, "landing_from_above": {"height_A": -0.0, "nearest_neighbours_A": {"S": [2.39, 2.39, 2.39, 2.39], "Mo": [2.66, 2.66, 2.79, 3.26, 3.26]}, "guest_hirshfeld_moment_muB": 0.13, "guest_bader_charge_e": 1.52, "sheet_bonds_opened": ["S–S from 2.07 to 2.77 Å", "S–S from 2.07 to 2.78 Å"], "largest_move_of_a_sheet_atom_A": 0.44, "cell_moment_muB": {"r²SCAN+rVV10": 2.0, "HSE06+rVV10": 2.0, "rev-vdW-DF2": 2.0, "RPBE": 2.0}, "highest_filled_and_lowest_empty_level_from_the_upper_vacuum_eV": {"r²SCAN+rVV10": [-5.51, -5.45], "HSE06+rVV10": [-5.8, -5.43]}}, "structures": {"about": "Cartesian positions in Å, from r²SCAN+rVV10, of the guest and of 24 of the sheet's atoms about its way.", "cell": [[16.932, 0.0, 0.0], [0.0, 20.971, 0.0], [0.0, 0.0, 17.0]], "empty": ["Mo -0.55 2.23 0.00", "S -1.19 3.98 1.54", "S -1.19 3.98 -1.54", "S -1.87 1.04 1.67", "S -1.87 1.04 -1.67", "S 1.22 1.80 1.53", "S 1.22 1.80 -1.53", "Mo 2.41 3.28 0.00", "Mo -0.55 -2.23 0.00", "S 1.22 -1.80 1.53", "S 1.22 -1.80 -1.53", "S -1.87 -1.04 1.67", "S -1.87 -1.04 -1.67", "S -1.19 -3.98 1.54", "S -1.19 -3.98 -1.54", "S -4.79 0.00 1.56", "S -4.79 0.00 -1.56", "Mo 2.41 -3.28 0.00", "S -4.27 3.06 1.59", "Mo -3.67 1.41 0.00", "Mo 1.90 0.00 0.00", "S 3.68 0.00 1.56", "S 3.68 0.00 -1.56", "Mo -3.67 -1.41 0.00"], "landing_from_above": ["Ti -0.69 0.00 0.00", "Mo -0.66 2.66 0.00", "S -1.23 4.32 1.58", "S -1.23 4.32 -1.58", "S -1.78 1.39 1.61", "S -1.78 1.39 -1.61", "S 1.15 1.78 1.48", "S 1.15 1.78 -1.47", "Mo 2.39 3.30 0.00", "Mo -0.66 -2.66 0.00", "S 1.15 -1.78 1.48", "S 1.15 -1.78 -1.47", "S -1.79 -1.39 1.61", "S -1.79 -1.39 -1.61", "S -1.23 -4.32 1.58", "S -1.23 -4.32 -1.58", "S -4.63 0.00 1.56", "S -4.63 0.00 -1.56", "Mo 2.39 -3.30 0.00", "S -4.26 3.13 1.58", "Mo -3.59 1.49 0.00", "Mo 2.10 0.00 0.00", "S 3.76 0.00 1.62", "S 3.76 0.00 -1.62", "Mo -3.59 -1.49 0.00"]}, "run_times": ["relaxation with r²SCAN+rVV10 in our DFT code (3 atoms): 6 s on 8 vCPUs (AMD EPYC).", "starting structures, relaxed by the learned potential PET-MAD-S 1.6 (120 atoms): 83 s on 4 vCPUs (AMD EPYC).", "relaxation with r²SCAN+rVV10 in our DFT code (120 atoms): 51 s on 16 vCPUs (AMD EPYC).", "r²SCAN+rVV10 relaxations in our DFT code, with searches for lower electronic states, 6 runs (120 to 121 atoms): 254 to 3,061 s each on 16 vCPUs (AMD EPYC).", "a search for resting places and paths, by the learned potential PET-MAD-S 1.6 (121 atoms): 308 s on 8 vCPUs (AMD EPYC).", "single points in our DFT code, with searches for lower electronic states, by r²SCAN+rVV10, rev-vdW-DF2, RPBE, 4 runs (1 to 121 atoms): 459 to 1,786 s each on 16 vCPUs (AMD EPYC).", "HSE06+rVV10 single point in our DFT code, started from r²SCAN+rVV10's, with searches for lower electronic states, 2 runs (120 to 121 atoms): 98 to 134 s each on one H200.", "HSE06+rVV10 single point in our DFT code, started from r²SCAN+rVV10's, with searches for lower electronic states (1 atoms): 15 s on one H100.", "r²SCAN+rVV10 single points of the free atom in our DFT code, from 2 starts of its spin, with searches for lower electronic states (1 atoms): 104 s on 8 vCPUs (AMD EPYC).", "rev-vdW-DF2 single points of the free atom in our DFT code, from 2 starts of its spin, with searches for lower electronic states (1 atoms): 72 s on 8 vCPUs (AMD EPYC).", "RPBE single points of the free atom in our DFT code, from 2 starts of its spin, with searches for lower electronic states (1 atoms): 42 s on 8 vCPUs (AMD EPYC).", "HSE06+rVV10 single points of the free atom in our DFT code, from 2 starts of its spin, with searches for lower electronic states (1 atoms): 213 s on 8 vCPUs (AMD EPYC).", "r²SCAN+rVV10 relaxation of the solid metal in our DFT code (2 atoms): 10 s on 8 vCPUs (AMD EPYC)."]}